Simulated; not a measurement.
{"formula": "TaNb4Zn", "space_group": "P4/mmm", "property": "relaxed structure and formation energy", "method": {"name": "r²SCAN", "program": "dft", "known_error": "On alloys and other crystals with few anions or none in our tests, it missed measured formation enthalpies by 0.05 eV per atom and volumes by 1.5% on average. Its competing phases and elements may have used any of our builds. Put on one zero, their energies agreed within 0.13 meV per atom in nine of ten, but about one magnetic run in fifty ended in another state."}, "notes": ["A learned potential took the relaxation's first steps, and DFT finished it. No distortion of lower symmetry was looked for, except any that an order of spins or orbitals brings, so the crystal may be unstable against one.", "The values with spin–orbit coupling rest on a further run, with no atom moved. All the others leave it out.", "The hull is built from a list of measured and predicted phases of these elements, in the same method. Most of those were relaxed by a learned potential and then loosely by DFT, which in a few left the potential's cell as it was.", "In our tests the cohesive energies of 22 transition metals missed by 0.4 eV per atom on average, and a compound carries its elements' errors in proportion.", "The states at the Fermi level are averaged over about 0.1 eV.", "A label such as Nb1 counts that element's sites, in the structure's order.", "The formation energy is relative to bcc Ta, bcc Nb and hcp Zn.", "Our list of phases has no other structure of this formula, so none was compared."], "values": {"formation_energy_eV_per_atom": -0.03, "energy_above_hull_meV_per_atom": 36, "cohesive_energy_eV_per_atom": 5.89, "band_gap_eV": 0.0, "states_at_fermi_level_per_eV_per_atom": 0.94, "unenhanced_sommerfeld_coefficient_mJ_per_K2_per_mol_of_atoms": 2.21, "density_g_per_cm3": 9.87, "volume_Å3_per_atom": 17.32, "magnetic_order": "none", "formation_energy_with_spin_orbit_eV_per_atom": -0.031, "band_gap_with_spin_orbit_eV": 0.0, "states_at_fermi_level_with_spin_orbit_per_eV_per_atom": 0.94, "dimensions_of_bonding": 3, "is_polar": false, "nearest_neighbours_Å": {"Nb–Zn": 2.78, "Nb–Nb": 2.83, "Ta–Nb": 2.88}, "neighbours": {"Ta": "10 Nb (8 at 2.88 and 2 at 3.15 Å) and 4 Ta at 3.36 Å", "Nb1": "4 Zn at 2.78 Å, 9 Nb (4 at 2.83, 1 at 2.90 and 4 at 3.36 Å) and 1 Ta at 3.15 Å", "Nb2": "9 Nb (4 at 2.83, 1 at 3.24 and 4 at 3.36 Å), 4 Ta at 2.88 Å and 1 Zn at 2.98 Å", "Zn": "10 Nb (8 at 2.78 and 2 at 2.98 Å)"}, "shortest_distances_of_other_pairs_Å": {"Zn–Zn": 3.36}, "lowest_mixture_of_other_formulas": [{"formula": "Ta3Nb13", "space_group": "Amm2", "share_of_atoms": 0.515, "formation_energy_eV_per_atom": -0.003, "structure_is_from": "Alexandria"}, {"formula": "Nb6Zn7", "space_group": "R-3m", "share_of_atoms": 0.309, "formation_energy_eV_per_atom": -0.204, "structure_is_from": "the Materials Project"}, {"formula": "Ta2Nb3", "space_group": "C2/m", "share_of_atoms": 0.175, "formation_energy_eV_per_atom": -0.005, "structure_is_by_analogy": true}], "energy_above_that_mixture_meV_per_atom": 36}, "structure": {"cell": {"a": 3.361, "c": 9.198}, "sites": [["Ta", "1a", 0, 0, 0], ["Nb", "2g", 0, 0, 0.3425], ["Nb", "2h", 0.5, 0.5, 0.1763], ["Zn", "1d", 0.5, 0.5, 0.5]], "relaxed_in": "r²SCAN", "before_relaxation": {"source": "a calculated one from the Alexandria database", "space_group": "P4/mmm", "cell": {"a": 3.375, "c": 9.289}, "sites": [["Ta", "1a", 0, 0, 0], ["Nb", "2g", 0, 0, 0.3418], ["Nb", "2h", 0.5, 0.5, 0.1759], ["Zn", "1d", 0.5, 0.5, 0.5]]}}, "notes_on_the_results": {"notes": ["No lower state came from starting with parallel or opposed spins."]}, "run_times": {"relaxation_and_ground_state": ["The learned potential PET-MAD, first guess at the structure, which DFT may not use (6 atoms): 14 s on 4 vCPUs (AMD EPYC).", "r²SCAN single point, 18 runs: from 7 s (6 atoms, 324 k-points, light settings) to 33 s (12 atoms, 200 k-points, spin-polarised, light settings) on 4 vCPUs (AMD EPYC), summing to 4.2 min.", "r²SCAN relaxation (6 atoms, 384 k-points, 6 steps): 15 s on 4 vCPUs (AMD EPYC).", "r²SCAN relaxation (6 atoms, 864 k-points, 4 steps): 8 s on 16 vCPUs (AMD EPYC).", "r²SCAN single point with band energies (6 atoms, 384 k-points, bands at 205 k-points): 11 s on 4 vCPUs (AMD EPYC).", "r²SCAN single point with density of states (6 atoms, 216 k-points, 1,728-point k-mesh for the density of states): 13 s on 4 vCPUs (AMD EPYC).", "r²SCAN+SOC single point with density of states (6 atoms, 216 k-points, 1,728-point k-mesh for the density of states): 16 s on 16 vCPUs (AMD EPYC).", "Together these used 27 vCPU-minutes."]}}